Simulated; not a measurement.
{"film": "amorphous In–Ga oxide (In:Ga = 1:5)", "defect": "an added water molecule", "series": "Water molecules in amorphous In–Ga oxide (In:Ga = 1:5), from site to site", "method": "Plane-wave PAW DFT in our DFT code, at the one k-point (¼, ¼, ¼) and at the film's own fixed lattice. r²SCAN found the structures, with the middle of a smooth cutoff at 330 eV in the searches and then at 540 eV. HSE06, DD-PBE0 and HISS are single points at those structures, at 510 eV. DD-PBE0 has 1/ε∞ = 0.298 of exact exchange, by the film's calculated ε∞, and HISS is a double range-separated hybrid. An even number of electrons was relaxed without spin, and then tested for a lower magnetic state in r²SCAN, but not in the hybrids. \"HSE06, relaxed\" is no single point, but has each structure converged again in HSE06. At each charge DFT relaxed starting structures about the site. Where a first round of those gave a form of the wanted sort, with an even number of electrons, a learned potential proposed more. The lowest form of that sort was taken, which needn't be the lowest in the cell. Where hops were searched, it then settled, step by step, into any lower minimum that it reaches with its charge kept, either over less than 0.2 eV or, if that minimum is no hop away, by a way no higher than its lowest hop. The film wasn't annealed about it. Only the neutral molecule was searched, whole or split into two hydroxyls. For those, each H in turn was also tried on every O within 6 Å of the chosen one, so they needn't be neighbours. The first starts lay within about 3.5 Å of the chosen O, and were followed wherever they relaxed to. No dispersion correction was added, which would lower a molecule's energy in the film. Its turning and rattling are treated as harmonic vibrations, which is crude in a wide void. A formation energy counts from the free molecule at rest. The edges are from a 2×2×2 mesh through Γ. Electrons that spread over more than a quarter of the atoms are the band's, and give no value. Atoms' charges and spins, lengths and harmonic wavenumbers are r²SCAN's, the last with all but the defect's own atoms held. A free energy adds the ideal gases, those atoms' modes and an O₂'s spin states, less the chosen O's three modes for each O of the film that those atoms include or replace, and no other change in the film's vibrations or edges. To see whether the glass itself had relaxed, each of r²SCAN's forms was undone and relaxed, which can miss a gain. A form one hop away wasn't, and may include one. It's the end of a hop that was recorded, and others may end lower. In, Ga and Zn count as bonded to O, F or N within 2.65, 2.35 and 2.5 Å, and to Cl within 0.35 more. Two anions are bonded within 2.1 Å, or 2.3 with Cl. A metal's count of O leaves out an added O₂. Its bond to O is broken or made if it passes that length by 0.15 Å on both sides. Coordinates are in Å from the middle of the defect's anions, or from the O that has most of a lone hole, as are a form's distances to the chosen site and to other forms. The film's change leaves out any atom that is added or taken out, with its bonds.", "film's_making": "The film is modelled by 8 cubic, periodic and stoichiometric cells of 180 atoms, with no surface and no hydrogen of their own. A learned potential cooled each from a melt, at 10 K/ps from 1,900 to 700 K, at no pressure. r²SCAN relaxed the cells to zero pressure, though a cube keeps a shear stress of about 1 GPa, and aged them: it put a vacancy (neutral, and +2) or a proton at each O, or a hydride beside each metal atom, relaxed, undid that and relaxed again, and kept any form that was over 0.04 eV lower with no O–O or metal–metal bond. A wider search can still find lower ones. A sputtered or ALD film isn't made so, and its structure may differ.", "known_errors": "At 30 sites of ten such defects in three compositions, r²SCAN's search was repeated with up to twice the starts and other random shakes. Of their 55 forms, 51 kept their energy within 0.05 eV. The other four differed by 0.3 to 0.5 eV (20 to 35% of r²SCAN's mean gap), two each way, so a search can miss a lower form. In cells four times as large, relaxed again in r²SCAN at the lower cutoff and with no new search, 55 formation energies moved by 0.13 eV, and 39 levels by 0.12 (root mean squares; both about 9% of that gap). Those of charged added O, of two holes and of two trapped electrons moved by up to 0.5. At the same structures, 16 r²SCAN levels differed in VASP by 0.04 eV, and 47 formation energies by 0.08 (root mean squares; 3 and 6% of that gap).", "lab_check": "No energy or level of this defect in an amorphous film was compared with a measurement, so those and their trends with composition are unchecked. In crystals, the enthalpies of making Zn(OH)₂, GaOOH and In(OH)₃ from their metals' oxides and water vapour were compared with measured ones, at 298 K and with r²SCAN's harmonic modes. HSE06's were 20% off (0.14 eV for each H₂O; a root mean square), within our bar of 0.2 eV, DD-PBE0's 19%, HISS's 18% and r²SCAN's 6%. HSE06's changes between metals were off by 97% of the measured changes (0.2 eV), which misses our bar of 50%, mostly as it binds GaOOH's water too weakly. The other hybrids' were about as far off, and r²SCAN's by 25%.", "cell": {"atoms": "In12 Ga60 O108", "side_Å": 12.98, "film's_density_g/cm³": 5.5}, "site": "cell 8, site 178, an O that was chosen beside its cell's widest void", "cell's_gap_eV": {"r²SCAN": 1.92, "HSE06": 3.04, "DD-PBE0": 4.22, "HISS": 4.04, "HSE06, relaxed": 3.08}, "charges": [{"charge": "0", "starting_structures": "191", "it_is": "two hydroxyls", "its_anions": [{"atom": "O", "its_metals_(and_how_many_O_each_has)": "Ga at 1.89 Å (4 O), In at 2.20 Å (6 O), Ga at 2.26 Å (6 O)", "Bader_charge_e": -1.28}, {"atom": "O", "its_metals_(and_how_many_O_each_has)": "Ga at 1.93 Å (5 O), Ga at 1.94 Å (6 O)", "Bader_charge_e": -1.31}], "hydrogen": [{"nearest_O_Å": 0.971, "next_O_Å": 1.85, "between_those_O_Å": 2.77, "nearest_O's_metals": "Ga at 1.93 Å (5 O), Ga at 1.94 Å (6 O)", "other_H_Å": 4.948, "Bader_charge_e": 0.62}, {"nearest_O_Å": 0.995, "next_O_Å": 1.77, "between_those_O_Å": 2.77, "nearest_O's_metals": "Ga at 1.89 Å (4 O), In at 2.20 Å (6 O), Ga at 2.26 Å (6 O)", "other_H_Å": 4.948, "Bader_charge_e": 0.61}], "from_the_chosen_site_Å": 4.13, "film's_change": {"furthest_move": "Ga by 0.52 Å", "move_over_0.5_Å": "1 Ga"}, "atoms_within_3.5_Å_xyz": "Ga 0.39 0.26 -0.04; O -0.93 -1.13 -0.56; O 1.70 -1.12 -0.09; O -0.19 -0.72 1.92; O 0.19 0.72 -1.91; O -1.63 1.33 0.47; O 1.35 1.88 0.26; H 0.04 -1.66 1.70; In -2.23 -0.70 1.10; Ga -1.11 -0.63 -2.38; H 1.00 1.00 -2.36; Ga 1.18 -2.92 -0.24; Ga -2.50 1.89 -1.05; O 0.42 1.90 2.74; O -2.55 0.58 -2.32", "its_own_atoms'_wavenumbers_cm⁻¹": [3572, 3155, 1256, 963, 940, 659, 559, 494, 454, 379, 287, 211], "formation_energy_eV": {"r²SCAN": -1.16, "HSE06": -0.8, "DD-PBE0": -0.82, "HISS": -0.82, "HSE06, relaxed": -0.8}, "to_add_for_a_free_energy_eV": {"against": "0.01 bar of H₂O", "100 °C": 0.87}, "lowest_form_of_the_other_sort": {"it_is": "a whole molecule", "its_anions": [{"atom": "O", "its_metals_(and_how_many_O_each_has)": "Ga at 2.11 Å (5 O)", "Bader_charge_e": -1.27}], "hydrogen": [{"nearest_O_Å": 0.981, "next_O_Å": 1.84, "between_those_O_Å": 2.7, "nearest_O's_metals": "Ga at 2.11 Å (5 O)", "other_H_Å": 1.52, "Bader_charge_e": 0.62}, {"nearest_O_Å": 0.988, "next_O_Å": 1.71, "between_those_O_Å": 2.64, "nearest_O's_metals": "Ga at 2.11 Å (5 O)", "other_H_Å": 1.52, "Bader_charge_e": 0.63}], "from_the_chosen_site_Å": 2.69, "film's_change": {"furthest_move": "O by 0.19 Å"}, "its_own_atoms'_wavenumbers_cm⁻¹": [3427, 3286, 1663, 862, 780, 499, 380, 252, 188], "formation_energy_eV": {"r²SCAN": -0.49, "HSE06": -0.15, "DD-PBE0": -0.17, "HISS": -0.19, "HSE06, relaxed": -0.15}, "to_add_for_a_free_energy_eV": {"against": "0.01 bar of H₂O", "100 °C": 0.85}}}], "two_hydroxyls_over_the_whole_molecule_eV": {"r²SCAN": -0.67, "HSE06": -0.65, "DD-PBE0": -0.65, "HISS": -0.62, "HSE06, relaxed": -0.66}, "note_on_the_runs": "A run of rough relaxations has up to four, with the time of all and the steps of the longest.", "run_times": ["rough r²SCAN relaxations of a search, in our DFT code, 50 runs (180 to 183 atoms): 117 to 3,072 s each on 4 vCPUs (AMD EPYC, Intel Xeon).", "relaxations with a learned potential, and not DFT (183 atoms): 5 s on one shared H100.", "r²SCAN relaxation and single point, in our DFT code, 3 runs (180 to 183 atoms): 256 to 702 s each on 8 vCPUs (AMD EPYC, Intel Xeon).", "single points in HSE06, DD-PBE0, HISS, with the search for lower states, in our DFT code, 3 runs (180 to 183 atoms): 40 to 41 s each on one H100.", "HSE06 relaxation and single point, in our DFT code, 3 runs (180 to 183 atoms): 24 to 28 s each on one H100.", "r²SCAN force constants by finite differences, in our DFT code, 3 runs (180 to 183 atoms): 386 to 1,186 s each on 8 vCPUs (AMD EPYC, Intel Xeon).", "the molecule H₂O in each method, with its modes, in our DFT code (3 atoms): 178 s on 8 vCPUs (AMD EPYC).", "rough r²SCAN relaxations of a search, in our DFT code (180 atoms): 34 s on 8 vCPUs (AMD EPYC).", "single points in r²SCAN, HSE06, DD-PBE0, HISS, with the search for lower states, in our DFT code (180 atoms): 133 s on one H100.", "single points in HSE06, with the search for lower states, in our DFT code (180 atoms): 40 s on one H100."]}